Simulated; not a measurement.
{"formula": "Ti2Si", "space_group": "P-62m", "property": "shifts of the vibrations at Γ with pressure", "method": {"name": "harmonic modes at Γ, from force constants by perturbation theory in r²SCAN, in cells with 2% less and more volume, with the shape and atoms relaxed", "program": "The DFT code, with our own scripts for the modes and their slopes", "known_error": "In our only test on a metal, Sb, the slope was nearly twice the measured one, while in 14 insulators without moments, half of 62 measured slopes, all under 10 cm⁻¹ per GPa, were met within 0.4."}, "notes": ["A Grüneisen parameter is −d ln ν/d ln V, and a slope is that times the frequency over the bulk modulus, both at zero pressure and 0 K.", "In our tests, two codes' Grüneisen parameters differed by up to 0.15 for lines above 170 cm⁻¹, and mostly by up to 0.4 for those from 90 to 150, and none under 90 was compared. For a line near 90 cm⁻¹ that pressure softens fast, they were −5.9 and −4.4.", "In our tests on 20 non-magnetic metals in r²SCAN, 1.5 times the k-points along each axis changed the highest line's Grüneisen parameter by 3% or less in 18, and by 10 and 14% in the other two.", "The k-points can move a metal's low modes far: in our tests a denser mesh raised one by half in one metal, and made a large imaginary one real in another."], "caution": "Some of these results are doubtful; see the notes after them.", "structure": {"cell": {"a": 6.861, "c": 3.458}, "sites": [["Ti", "3f", 0.403, 0, 0], ["Ti", "3g", 0.7414, 0, 0.5], ["Si", "1a", 0, 0, 0], ["Si", "2d", "1/3", "2/3", 0.5]], "relaxed_in": "r²SCAN", "starting_structure": "a calculated one from the Open Quantum Materials Database"}, "values": {"highest_mode_slope_cm-1_per_GPa": 3.3, "highest_mode_gruneisen_parameter": 1.02, "least_gruneisen_parameter_of_modes_from_50_cm-1": 0.6, "modes": [{"frequency_cm-1": 165, "symmetry": "E′", "allowed_in": "Raman and infrared", "gruneisen_parameter": 0.6, "slope_cm-1_per_GPa": 0.7, "kinetic_energy_and_motion": "Ti 64%, Si 36%"}, {"frequency_cm-1": 209, "symmetry": "A2″", "allowed_in": "infrared", "gruneisen_parameter": 0.86, "slope_cm-1_per_GPa": 1.2, "kinetic_energy_and_motion": "Ti 61%, Si 39%"}, {"frequency_cm-1": 215, "symmetry": "E′", "allowed_in": "Raman and infrared", "gruneisen_parameter": 1.4, "slope_cm-1_per_GPa": 2.1, "kinetic_energy_and_motion": "Ti 90%"}, {"frequency_cm-1": 216, "symmetry": "A2′", "allowed_in": "neither Raman nor infrared", "gruneisen_parameter": 1.52, "slope_cm-1_per_GPa": 2.3, "kinetic_energy_and_motion": "Ti 100%"}, {"frequency_cm-1": 224, "symmetry": "A1′", "allowed_in": "Raman", "gruneisen_parameter": 1.28, "slope_cm-1_per_GPa": 2.0, "kinetic_energy_and_motion": "Ti 100%"}, {"frequency_cm-1": 236, "symmetry": "E″", "allowed_in": "Raman", "gruneisen_parameter": 1.78, "slope_cm-1_per_GPa": 2.9, "kinetic_energy_and_motion": "Ti 100%"}, {"frequency_cm-1": 245, "symmetry": "A1″", "allowed_in": "neither Raman nor infrared", "gruneisen_parameter": 1.33, "slope_cm-1_per_GPa": 2.2, "kinetic_energy_and_motion": "Si 100%; stretches Ti–Si"}, {"frequency_cm-1": 257, "symmetry": "A2′", "allowed_in": "neither Raman nor infrared", "gruneisen_parameter": 1.53, "slope_cm-1_per_GPa": 2.7, "kinetic_energy_and_motion": "Ti 100%"}, {"frequency_cm-1": 260, "symmetry": "E″", "allowed_in": "Raman", "gruneisen_parameter": 0.95, "slope_cm-1_per_GPa": 1.7, "kinetic_energy_and_motion": "Ti 100%"}, {"frequency_cm-1": 272, "symmetry": "E′", "allowed_in": "Raman and infrared", "gruneisen_parameter": 1.49, "slope_cm-1_per_GPa": 2.8, "kinetic_energy_and_motion": "Ti 94%"}, {"frequency_cm-1": 290, "symmetry": "A2″", "allowed_in": "infrared", "gruneisen_parameter": 1.88, "slope_cm-1_per_GPa": 3.8, "kinetic_energy_and_motion": "Si 56%, Ti 44%; stretches Ti–Si"}, {"frequency_cm-1": 292, "symmetry": "A1′", "allowed_in": "Raman", "gruneisen_parameter": 1.5, "slope_cm-1_per_GPa": 3.0, "kinetic_energy_and_motion": "Ti 100%"}, {"frequency_cm-1": 358, "symmetry": "E′", "allowed_in": "Raman and infrared", "gruneisen_parameter": 1.54, "slope_cm-1_per_GPa": 3.8, "kinetic_energy_and_motion": "Si 89%; stretches Ti–Si"}, {"frequency_cm-1": 379, "symmetry": "E′", "allowed_in": "Raman and infrared", "gruneisen_parameter": 1.56, "slope_cm-1_per_GPa": 4.1, "kinetic_energy_and_motion": "Si 76%, Ti 24%; stretches Ti–Si"}, {"frequency_cm-1": 414, "symmetry": "E′", "allowed_in": "Raman and infrared", "gruneisen_parameter": 1.48, "slope_cm-1_per_GPa": 4.2, "kinetic_energy_and_motion": "Si 60%, Ti 40%; stretches Ti–Si"}, {"frequency_cm-1": 467, "symmetry": "A2″", "allowed_in": "infrared", "gruneisen_parameter": 1.02, "slope_cm-1_per_GPa": 3.3, "kinetic_energy_and_motion": "Si 82%, Ti 18%; stretches Ti–Si"}], "bulk_modulus_GPa": 145, "percent_change_of_axes_for_1_percent_of_volume": {"a": 0.26, "c": 0.47}}, "ground_state": {"method": "r²SCAN", "program": "dft", "energy_above_hull_meV_per_atom": 1, "magnetic_order": "none"}, "notes_on_the_results": {"notes": ["If it's really a metal, free electrons largely hide the infrared lines.", "A separate calculation of its harmonic spectrum, by frozen waves, found no imaginary mode at its own wavevectors."]}, "run_times": {"this_property": ["r²SCAN relaxation in a fixed cell, 5 runs (9 atoms, 686 k-points): from 9 s (3 steps) to 30 s (4 steps) on 16 vCPUs, summing to 70 s.", "r²SCAN DFPT Γ-point phonons with their ground state, 3 runs (9 atoms, 686 k-points): 11 to 13 min each on 16 vCPUs (Intel Xeon), summing to 36 min.", "Together these used 9.9 vCPU-hours."]}}